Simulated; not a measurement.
{"formula": "CaRuO4", "space_group": "Pbcn", "property": "lattice thermal conductivity", "of": {"temperature_K": 300}, "method": {"name": "the phonons' Boltzmann equation with three-phonon, four-phonon and isotope scattering but none by spins, and wave-like tunnelling between branches, on forces from r²SCAN", "program": "The DFT code, phono3py 4.13 and FourPhonon 1.3, with our own scripts for the force constants", "known_error": "In our test of r²SCAN near 300 K on 44 crystals that are bonded in three dimensions, it lay typically 13% above single crystals' measured values and 50% above polycrystals', and one in ten was off by a factor of 2. None of those was a metal or a magnet, or held hydrogen."}, "notes": ["The crystal is taken as perfectly ordered, and any mixing of its elements on one kind of site, as in a solid solution, would usually lower the conductivity, and greatly if their masses differ widely.", "The conductivity is a mean over directions, for the perfect lattice as it is at 0 K, whether or not that survives to this temperature.", "The force constants were fitted to the forces in 58 randomly displaced supercells, with Born charges found by perturbation theory with PBEsol+U, on the crystal as relaxed in that, with a U of 3.5 eV on Ru.", "The forces are those of the antiferromagnetic state that was calculated, at 0 K. Heat that the spins carry is left out, and so is their scattering of phonons. That scattering would lower the lattice's part, above all where the spins are disordered. In our test at 300 K, MnF₂, MnO and MnTe, and NiO and Fe₂O₃ with a U, came out at 0.7 to 1.4 times their measured conductivities, but Cr₂O₃ at 3.4 times.", "The strongest bonds set the cubic forces' share, which says little of a loosely held atom.", "The carriers' medians are weighted by the heat that each mode carries, and that of the free path needn't be the product of the other two. These medians follow whichever modes still carry the heat, so more scattering can raise them.", "Branches are counted from the lowest at each wavevector.", "The phonons' mesh has 243 wavevectors, and a listed mode's share of the heat is that of all its equivalent wavevectors together. The modes nearest Γ also stand for the longer waves that the mesh misses, so their shares, and those of the lowest frequencies, depend on the mesh. The four-phonon rates are sampled at random, so the lifetime and share of a mode that is scattered mostly that way can be far off.", "Tunnelling between branches is in the conductivity, and is left out of the shares of the heat and of the medians.", "The grains' walls are taken to scatter every phonon. The values by axis within one grain have the bulk crystal's tunnelling.", "An element's sites are numbered in the order in which the structure lists them.", "The heat capacity and the diffusivity too are the vibrations' alone.", "Wavevectors q are in the reciprocal axes of the conventional cell.", "The remaining notes are on the crystal's structure and ground state.", "r²SCAN can choose the wrong magnetic order, or give one to a crystal that really has none."], "caution": "The crystal's structure or ground state is in some doubt; see the notes after the results.", "values": {"conductivity_W_per_m_K": 2.5, "conductivity_by_axis_W_per_m_K": {"a": 2.4, "b": 1.8, "c": 3.3}, "isotopically_pure_conductivity_W_per_m_K": 2.5, "conductivity_in_100_nm_grains_W_per_m_K": 2.2, "conductivity_by_axis_within_one_100_nm_grain_W_per_m_K": {"a": 2.1, "b": 1.6, "c": 3.0}, "frequency_below_which_heat_is_carried_in_100_nm_grains_cm-1": {"50%": 70, "90%": 224}, "percent_of_heat_by_the_lowest_three_branches_in_100_nm_grains": 42, "lattice_thermal_diffusivity_mm2_per_s": 1.0, "isochoric_heat_capacity_MJ_per_m3_K": 2.41, "heat_carriers": {"median_free_path_nm": 7.7, "median_speed_km_per_s": 2.2, "median_lifetime_ps": 3.6, "percent_of_heat_capacity_that_carries_half_the_heat": 2.5}, "frequency_below_which_heat_is_carried_cm-1": {"50%": 65, "90%": 200}, "percent_of_heat_by_frequency_cm-1": {"0 to 50": 37, "50 to 100": 35, "100 to 150": 12, "150 to 200": 6, "200 to 250": 2, "250 to 300": 3, "over 300": 5}, "percent_of_heat_by_branch": {"1": 19, "2": 15, "3": 13, "4": 7, "5": 10, "6": 5, "7 to 72": 31}, "modes_that_carry_the_most_heat": [{"branch": 3, "at": "q = (1/9, 0, 0)", "equivalent_wavevectors": 2, "frequency_cm-1": 38, "speed_km_per_s": 4.7, "lifetime_ps": 18, "percent_of_heat": 3.4}, {"branch": 1, "at": "q = (1/9, 0, 1/9)", "equivalent_wavevectors": 4, "frequency_cm-1": 24, "speed_km_per_s": 2.8, "lifetime_ps": 23, "percent_of_heat": 2.8}, {"branch": 1, "at": "q = (0, 0, 1/9)", "equivalent_wavevectors": 2, "frequency_cm-1": 20, "speed_km_per_s": 2.8, "lifetime_ps": 35, "percent_of_heat": 2.5}, {"branch": 3, "at": "q = (0, 0, 1/9)", "equivalent_wavevectors": 2, "frequency_cm-1": 44, "speed_km_per_s": 5.4, "lifetime_ps": 8.7, "percent_of_heat": 2.3}, {"branch": 5, "at": "q = (0, 1/3, 0)", "equivalent_wavevectors": 2, "frequency_cm-1": 47, "speed_km_per_s": 4.7, "lifetime_ps": 8.1, "percent_of_heat": 2.3}, {"branch": 2, "at": "q = (1/9, 1/3, 0)", "equivalent_wavevectors": 4, "frequency_cm-1": 33, "speed_km_per_s": 2.7, "lifetime_ps": 14, "percent_of_heat": 1.9}, {"branch": 5, "at": "q = (1/9, 1/3, 1/9)", "equivalent_wavevectors": 8, "frequency_cm-1": 67, "speed_km_per_s": 3.5, "lifetime_ps": 3.6, "percent_of_heat": 1.4}, {"branch": 1, "at": "q = (0, 1/3, 0)", "equivalent_wavevectors": 2, "frequency_cm-1": 15, "speed_km_per_s": 1.9, "lifetime_ps": 26, "percent_of_heat": 1.2}], "heat_capacity_weighted_anharmonic_linewidth_percent_of_frequency": 3.5, "cubic_forces_at_classical_thermal_displacements_percent_of_harmonic": 16, "four_phonon_percent_of_heat_carrying_phonons_scattering": 15, "tunnelling_percent_of_conductivity": 19}, "structure": {"cell": {"a": 5.239, "b": 12.071, "c": 4.989}, "sites": [["Ca", "4c", 0, 0.1454, 0.25], ["Ru", "4c", 0, 0.4151, 0.25], ["O", "8d", 0.2172, 0.4659, 0.514], ["O", "8d", 0.1938, 0.3124, 0.0898]], "relaxed_in": "r²SCAN", "starting_structure": "a calculated one from the Open Quantum Materials Database"}, "ground_state": {"method": "r²SCAN", "program": "dft", "energy_above_hull_meV_per_atom": 3, "magnetic_order": "antiferromagnetic"}, "notes_on_the_results": {"notes": ["The conductivity would be 17% higher without four-phonon scattering, and 1% lower in the relaxation-time approximation.", "Our own correction for the longest sound waves, which phono3py's mesh samples poorly, gives 8% of the conductivity.", "Tunnelling isn't calculated again for the mean values without four-phonon scattering, with one isotope of each element and in grains, but is held at 0.48 W/(m K).", "By the fitted force constants, the lowest optical mode at Γ is 53 cm⁻¹, moving the atoms mostly along c, with 54% of its kinetic energy on Ru, 32% on O (28% on O1) and 13% on Ca; and the lowest mode of the waves that double the cell, at q = (0, 1/2, 0), is 24 cm⁻¹, moving the atoms mostly along a, with 45% of its kinetic energy on Ru, 31% on O (17% on O2 and 14% on O1) and 24% on Ca. Under 40 cm⁻¹ the fit can be off by tens of cm⁻¹, and can hide a weak instability.", "A separate calculation of its harmonic spectrum, by frozen waves, found no imaginary mode at its own wavevectors.", "The remaining notes are on the crystal's structure and ground state.", "Without a U, the gap in r²SCAN of a compound with moments on an open d shell can be several times too narrow.", "The ground state leaves out spin–orbit coupling, which is strong on Ru, and can change or remove the moments, and with them the order and any gap."]}, "run_times": {"this_property": ["Drawing of randomly displaced supercells: 2 s on 4 vCPUs (Intel Xeon).", "r²SCAN single point, 62 runs (spin-polarised): from 38 s (72 atoms, 12 k-points) to 2.6 min (120 atoms, 8 k-points) on 16 vCPUs, summing to 68 min.", "PBEsol+U single point, 4 runs (24 atoms, spin-polarised): from 20 s (18 k-points, light settings) to 28 s (32 k-points) on 4 vCPUs (AMD EPYC), summing to 96 s.", "PBEsol+U single point, 2 runs (24 atoms, spin-polarised): 27 s (128 k-points) and 28 s (144 k-points) on 16 vCPUs (AMD EPYC).", "PBEsol+U search for the lowest filling of the orbitals, 2 runs (24 atoms, 8 k-points, spin-polarised, light settings): 12 s each on 4 vCPUs (AMD EPYC).", "PBEsol+U relaxation (24 atoms, 60 k-points, spin-polarised, 8 steps): 40 s on 16 vCPUs (AMD EPYC).", "PBEsol+U single point with band energies, 3 runs (24 atoms, 144 k-points, spin-polarised): from 27 s (bands at 10 k-points) to 58 s (bands at 103 k-points) on 16 vCPUs (AMD EPYC), summing to 2.1 min.", "PBEsol+U DFPT permittivity and Born charges with their ground state (24 atoms, 144 k-points, 384-point k-mesh for the field's response in a reduced basis, spin-polarised): 5.5 min on 32 vCPUs (AMD EPYC).", "phono3py and FourPhonon, phonon Boltzmann transport with three-phonon scattering and randomly sampled four-phonon processes, after a fit of force constants to given forces (24 atoms, 243 three-phonon q-points): 6.0 min on 16 vCPUs (AMD EPYC).", "Together these used 24 vCPU-hours."]}}